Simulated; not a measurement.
{"formula": "Na2CoV2O4F6·2H2O", "space_group": "P2_1/c", "property": "band gap", "method": {"name": "HSE06, without phonons or spin–orbit coupling", "program": "dft", "known_error": "In our tests on 44 magnetic insulators of 3d metals, HSE06 missed the measured gap, mostly an edge of absorption, by 0.7 eV on average, and was usually too wide."}, "notes": ["The least direct gap is taken within one spin.", "HSE06's band edges were sought on its k-mesh, at points where the ground state's bands lie at or near their edges, and where its own levels pointed to a narrower gap. So a place that symmetry doesn't fix is usually taken from those bands, and is only rough.", "Excitations within a partly filled d shell can absorb light far below this gap.", "Coordinates of k are in the reciprocal axes of the conventional cell.", "The remaining notes are on the crystal's structure and ground state.", "r²SCAN+U can choose the wrong magnetic order, or give one to a crystal that really has none."], "caution": "The crystal's structure or ground state is in some doubt; see the notes after the results.", "values": {"band_gap_eV": 3.39, "gap_type": "between opposite spins", "valence_top_at": "zone-boundary point k = (0.5, 0.5, 0)", "conduction_bottom_at": "zone-boundary point k = (0.5, 0, 0)", "least_direct_gap_eV": 3.49, "least_direct_gap_at": "near k = (0.5, 0.47, 0)", "sizes_of_the_largest_moments_within_atomic_spheres_μB": {"Co": 2.62}}, "structure": {"cell": {"a": 8.241, "b": 5.223, "c": 10.24, "beta": 90.12}, "sites": [["Na", "4e", 0.4605, 0.0455, 0.8361], ["Co", "2a", 0, 0, 0], ["V", "4e", 0.2891, 0.5296, 0.9931], ["O", "4e", 0.048, 0.5514, 0.7017], ["O", "4e", 0.1431, 0.1754, 0.516], ["O", "4e", 0.2026, 0.6972, 0.4501], ["H", "4e", 0.0148, 0.718, 0.7361], ["H", "4e", 0.1625, 0.5379, 0.725], ["F", "4e", 0.3372, 0.0715, 0.3185], ["F", "4e", 0.3303, 0.6244, 0.1643], ["F", "4e", 0.4746, 0.2238, 0.5308]], "relaxed_in": "r²SCAN+U (U = 2.3 eV on Co and 1 eV on V)", "starting_structure": "a calculated one from the Materials Project"}, "ground_state": {"method": "r²SCAN+U", "program": "dft", "energy_above_hull_meV_per_atom": 0, "band_gap_eV": 2.44, "magnetic_order": "ferromagnetic", "kind_of_order_is_decided_in_this_method": false}, "notes_on_the_results": {"notes": ["The valence top is in the minority spin, and the conduction bottom in the other.", "The remaining notes are on the crystal's structure and ground state.", "The magnetic order is undecided, since the lowest states are too close to rank with confidence."]}, "run_times": {"this_property": ["HSE06 single point with band energies (42 atoms, 18 k-points, bands at 7 k-points, spin-polarised): 93 s on 16 vCPUs (AMD EPYC)."]}}